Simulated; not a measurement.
{"material": "amorphous SiO₂/largely crystalline HfO₂ with an oxide layer of V, at 10.9×10¹⁴ cations/cm²", "family": "thinner and thicker dipole layers between amorphous silica and largely crystalline hafnia", "design": {"dopant": "V", "codopant": null, "share": 50, "cations": 12}, "added_cations_1e14_per_cm2": {"V": 10.88}, "method": "Learned potentials made this structure. NEP89 quenched the two films, and PET-MAD relaxed them, and then, with every mass set to 25 u, melted the middle of the stack at 5000 K, held it at 3200 K for 4.5 ps, cooled it to 1400 K in 9 ps and then to 100 K, and relaxed it. r²SCAN at 500 eV (PAW, Γ point, dipole correction) then relaxed it for up to 12 steps, towards 0.12 eV/Å. Atoms tagged 0 stayed where the potentials put them, and those tagged 2 moved as one body. The undoped stacks' and crystalline oxides' values were calculated beforehand in the DFT code, with the same PAW files. A threshold shift is the vacuum step of a blank, which is the same stack with a layer of HfO₂, less this stack's. Each film's order is measured by the strongest Bragg peak of its outermost 12 cations, which is 1 in a perfect crystal. With only that many atoms, even a glass has a sizeable peak by chance. They are mostly atoms that are held during the melt, so either film can be less ordered nearer the layer. A cell counts only if a chain of bonds to oxygen joins the silica to the hafnia. By our own rule, a bond is within 1.25 times the sum of two covalent radii, or 3.1 Å for Ag, Cd, Hg, Tl, Pb, Bi and Po. This test wasn't applied to the blank's cells, or to those of the check against measurements. The blank's layer has as many cations as this one. What HSE06 adds to the blank is taken from a blank with eight.", "check_against_measurements": "At this dose the method failed its check. With La, Al and Y, mean shifts from the blank were 0.37 V off, where predicting no shift gives 0.29, though the three came out in the measured order. From the stack with no layer, which wasn't the check's zero, they were 0.20 V off. The measured values were interpolated or scaled from other doses, and the other elements and quantities are unchecked at this one. No measured shift was compared for V.", "limits": "There is no silicon channel, gate metal or fixed charge, and the layer was put at the interface by hand. The potentials have no explicit long-range electrostatics. PET-MAD's energies favour large dipoles more than r²SCAN's do, so it probably exaggerates differences between layers. The slab's free faces can set its gap. The melt's height is fixed by an assumed volume for each oxide, which the added thickness mostly repeats.", "zero_of_the_shifts": "The blank only adds HfO₂ to HfO₂, which should shift nothing, yet its vacuum step lies 0.41 ± 0.05 V from that of the stack with no layer, for an unknown cause. So the zero of these shifts is unsure by about that much, and those from the blank were mostly more negative than the measured ones.", "threshold_shift_of_all_cells_V": {"mean": -0.652, "standard_error": 0.079, "cells": 111, "mean_from_the_stack_with_no_layer": -0.259}, "r2SCAN": {"vacuum_step_hafnia_less_silica_eV": 1.197, "slab_gap_eV": 1.585, "highest_filled_state_shares": {"O": 0.94, "Si": 0.0, "Hf": 0.05, "V": 0.01}, "lowest_empty_state_shares": {"O": 0.26, "Si": 0.0, "Hf": 0.01, "V": 0.73}, "threshold_shift_V": -2.975, "largest_force_left_eV_per_angstrom": 0.08, "dopants": {"V": {"effective_coordination_number": 3.81, "oxygen_bond_angstrom": 1.722, "share_of_its_oxygens_on_Si": 0.03, "share_of_its_oxygens_on_Hf": 0.39}}, "strongest_Bragg_peak_of_the_outermost": {"Hf": 1.0, "Si": 0.52}, "fewest_bonds_to_cut_to_part_the_films": 1, "Si_O_Si_bridges": 47, "oxygens_on_one_Si": 1, "O_O_bonds": 0}, "structure_from_the_learned_potentials": {"cell_angstrom": [10.5, 10.5, 32.0], "elements": "O O O Si O O Si Si O O O O O O Si O O Si Si O O O Si O O Si Si Si Si O O O Si Si O O O O O O O O O Si O Si O O O O O O Si Si Si O Si O Si O Si O O Si O Si Si O O O O O O O Hf O O O Hf O O O Hf O O O O Hf Hf Hf O Hf Hf Hf O Hf Hf O Hf O Hf Hf O O O Hf Hf O O O O O Hf O O O Hf O O O Hf Hf O Hf O Hf Hf O O O O O O O O O Hf O O O O O O O O V O O V O O O O O O V O O O O V V V O V V O O V O O O O V V O O V O O O O O O O O", "tags": "001010111011001110000110000011110101011110001100110011000111111100001100212122211211121222112121112111212212211112122212222121111112221122221212111111111111111111111111111111111111111111", "positions_angstrom": [[1.993, 1.491, 9.003], [4.124, 2.274, 7.606], [2.12, 8.675, 12.45], [9.264, 4.665, 6.082], [8.472, 10.388, 10.784], [5.684, 2.677, 5.575], [4.759, 10.142, 9.654], [3.676, 3.987, 11.345], [8.566, 2.505, 12.47], [8.797, 4.752, 7.636], [7.426, 8.488, 12.244], [0.91, 5.727, 9.777], [2.145, 7.383, 8.066], [10.11, 0.345, 8.758], [6.436, 5.235, 10.736], [10.024, 9.069, 12.435], [3.48, 3.595, 9.794], [0.971, 0.713, 7.996], [4.201, 2.12, 6.0], [4.209, 0.537, 5.638], [8.827, 8.846, 6.092], [3.785, 2.642, 12.21], [8.693, 10.458, 9.261], [0.707, 1.694, 6.713], [6.186, 9.282, 6.071], [2.077, 8.446, 6.834], [9.853, 7.606, 6.401], [4.667, 9.713, 6.459], [4.752, 1.369, 12.035], [4.751, 8.113, 12.165], [7.752, 4.84, 11.591], [6.62, 4.63, 9.233], [0.854, 7.152, 9.031], [8.854, 3.658, 11.425], [7.365, 2.613, 7.706], [5.074, 4.786, 11.451], [4.688, 10.034, 8.048], [3.446, 9.454, 10.324], [0.507, 6.624, 12.22], [0.687, 8.291, 10.198], [4.003, 0.069, 12.649], [10.065, 7.369, 8.028], [2.804, 2.816, 5.427], [7.881, 3.848, 8.623], [4.951, 1.096, 10.391], [7.606, 1.712, 13.521], [1.689, 9.894, 7.438], [1.978, 3.761, 7.704], [10.368, 4.153, 11.619], [6.412, 6.815, 10.529], [3.549, 8.567, 6.158], [7.71, 10.076, 8.095], [3.543, 9.192, 11.946], [0.936, 5.318, 11.372], [2.926, 2.761, 8.573], [8.186, 3.61, 5.409], [1.425, 3.113, 6.319], [6.045, 9.288, 10.159], [8.54, 9.639, 12.322], [8.208, 0.191, 13.448], [6.139, 8.164, 11.328], [0.558, 8.061, 16.881], [6.144, 1.634, 12.784], [0.715, 8.175, 11.842], [9.304, 6.249, 5.665], [7.235, 2.443, 6.083], [7.643, 9.903, 6.484], [7.726, 0.898, 5.793], [8.707, 3.141, 9.85], [2.42, 4.876, 11.809], [0.268, 4.088, 5.748], [0.856, 7.983, 5.85], [8.227, 4.805, 26.539], [9.325, 8.394, 22.957], [1.683, 3.052, 26.163], [1.139, 0.151, 20.733], [8.225, 1.306, 26.534], [0.212, 10.054, 24.777], [9.598, 8.303, 25.064], [1.482, 8.646, 22.478], [9.658, 9.864, 18.819], [0.21, 3.055, 24.776], [2.034, 1.56, 19.437], [8.464, 5.444, 20.469], [10.405, 2.014, 18.64], [2.934, 10.06, 24.58], [4.067, 8.011, 23.015], [1.684, 10.054, 26.165], [1.684, 6.552, 26.158], [6.934, 6.553, 26.166], [9.0, 6.689, 18.147], [2.674, 2.972, 22.415], [4.35, 8.305, 25.061], [0.007, 8.868, 21.043], [2.978, 8.305, 26.531], [2.637, 10.358, 22.343], [8.484, 6.562, 22.387], [6.145, 3.348, 21.003], [6.931, 3.053, 26.163], [6.843, 7.782, 22.636], [7.668, 3.371, 22.44], [5.504, 1.223, 21.192], [0.535, 1.304, 26.591], [2.156, 3.163, 17.872], [2.978, 4.803, 26.529], [9.598, 1.304, 25.064], [10.489, 4.479, 21.062], [5.787, 8.307, 26.591], [5.46, 3.052, 24.773], [6.58, 5.609, 18.144], [4.222, 1.292, 22.997], [9.001, 10.374, 21.328], [8.795, 1.132, 19.756], [2.936, 6.555, 24.575], [6.797, 8.164, 18.603], [5.462, 6.555, 24.777], [4.345, 1.303, 25.063], [0.537, 4.806, 26.589], [6.852, 5.206, 22.735], [8.186, 10.054, 24.58], [6.933, 10.054, 26.163], [9.596, 4.804, 25.064], [8.228, 8.304, 26.537], [5.257, 6.511, 22.224], [0.537, 8.301, 26.59], [2.152, 6.653, 22.597], [7.525, 9.747, 22.561], [2.799, 3.71, 15.251], [9.34, 4.672, 22.91], [0.166, 6.594, 21.569], [7.061, 1.422, 22.642], [8.184, 6.554, 24.581], [0.212, 6.553, 24.769], [5.786, 4.803, 26.588], [5.859, 9.871, 21.591], [1.406, 3.068, 20.696], [4.349, 4.803, 25.059], [5.784, 1.303, 26.59], [2.931, 3.049, 24.576], [2.977, 1.305, 26.539], [4.095, 4.954, 22.929], [8.182, 3.057, 24.579], [7.656, 2.277, 14.998], [5.464, 10.055, 24.77], [0.071, 4.612, 19.0], [7.186, 2.576, 16.807], [1.672, 10.424, 18.062], [6.063, 6.155, 20.358], [5.828, 4.415, 19.577], [6.9, 1.053, 19.786], [3.498, 1.789, 20.827], [8.814, 3.721, 17.208], [1.257, 8.131, 19.599], [5.148, 9.84, 16.719], [2.851, 0.919, 15.752], [4.277, 0.848, 16.787], [4.262, 4.318, 19.481], [0.905, 5.254, 16.665], [3.901, 1.182, 18.368], [8.516, 7.888, 20.536], [10.175, 6.568, 16.78], [5.695, 5.665, 16.671], [6.471, 8.673, 16.993], [6.34, 4.509, 15.755], [1.107, 1.329, 15.367], [0.292, 9.698, 17.537], [1.586, 1.447, 22.944], [0.895, 1.297, 13.801], [7.823, 6.78, 19.425], [1.512, 4.704, 22.538], [3.472, 9.559, 20.573], [7.953, 1.339, 17.506], [6.043, 7.236, 16.0], [2.525, 4.366, 16.666], [10.399, 3.497, 17.698], [9.349, 6.566, 15.445], [3.954, 5.369, 16.929], [3.007, 8.095, 19.789], [3.783, 7.893, 18.408], [10.485, 0.08, 16.081], [3.329, 6.712, 20.962], [9.059, 2.826, 21.019], [5.449, 1.956, 16.295], [7.833, 9.207, 16.386], [6.432, 3.224, 18.28], [0.389, 2.749, 15.982]]}, "structure_after_r2SCAN": {"cell_angstrom": [10.5, 10.5, 32.0], "elements": "O O O Si O O Si Si O O O O O O Si O O Si Si O O O Si O O Si Si Si Si O O O Si Si O O O O O O O O O Si O Si O O O O O O Si Si Si O Si O Si O Si O O Si O Si Si O O O O O O O Hf O O O Hf O O O Hf O O O O Hf Hf Hf O Hf Hf Hf O Hf Hf O Hf O Hf Hf O O O Hf Hf O O O O O Hf O O O Hf O O O Hf Hf O Hf O Hf Hf O O O O O O O O O Hf O O O O O O O O V O O V O O O O O O V O O O O V V V O V V O O V O O O O V V O O V O O O O O O O O", "tags": "001010111011001110000110000011110101011110001100110011000111111100001100212122211211121222112121112111212212211112122212222121111112221122221212111111111111111111111111111111111111111111", "positions_angstrom": [[1.993, 1.491, 9.003], [4.124, 2.274, 7.606], [2.015, 8.69, 12.459], [9.264, 4.665, 6.082], [8.463, 10.19, 10.77], [5.684, 2.677, 5.575], [4.676, 10.071, 9.65], [3.707, 3.948, 11.344], [8.6, 2.372, 12.236], [8.797, 4.752, 7.636], [7.265, 8.46, 12.326], [0.931, 5.718, 9.753], [2.145, 7.383, 8.066], [10.11, 0.345, 8.758], [6.484, 5.176, 10.784], [9.882, 8.873, 12.487], [3.501, 3.608, 9.774], [0.971, 0.713, 7.996], [4.201, 2.12, 6.0], [4.209, 0.537, 5.638], [8.827, 8.846, 6.092], [3.703, 2.57, 12.157], [8.718, 10.373, 9.272], [0.707, 1.694, 6.713], [6.186, 9.282, 6.071], [2.077, 8.446, 6.834], [9.853, 7.606, 6.401], [4.667, 9.713, 6.459], [4.676, 1.315, 11.935], [4.604, 8.004, 12.132], [7.859, 4.81, 11.552], [6.628, 4.607, 9.256], [0.854, 7.152, 9.031], [8.949, 3.619, 11.348], [7.365, 2.613, 7.706], [5.156, 4.64, 11.493], [4.688, 10.034, 8.048], [3.353, 9.377, 10.293], [0.522, 6.552, 12.209], [0.629, 8.26, 10.214], [3.995, -0.0, 12.586], [10.065, 7.369, 8.028], [2.804, 2.816, 5.427], [7.881, 3.848, 8.623], [4.801, 1.054, 10.291], [7.557, 1.696, 13.277], [1.689, 9.894, 7.438], [1.978, 3.761, 7.704], [10.471, 4.072, 11.566], [6.381, 6.752, 10.594], [3.549, 8.567, 6.158], [7.71, 10.076, 8.095], [3.448, 9.134, 11.926], [0.992, 5.282, 11.346], [2.926, 2.761, 8.573], [8.186, 3.61, 5.409], [1.425, 3.113, 6.319], [5.944, 9.216, 10.188], [8.447, 9.538, 12.365], [8.13, 0.182, 13.39], [6.031, 8.098, 11.373], [0.194, 7.762, 16.285], [6.146, 1.583, 12.469], [0.636, 8.117, 11.866], [9.304, 6.249, 5.665], [7.235, 2.443, 6.083], [7.643, 9.903, 6.484], [7.726, 0.898, 5.793], [8.802, 3.168, 9.765], [2.501, 4.92, 11.76], [0.268, 4.088, 5.748], [0.856, 7.983, 5.85], [7.801, 4.706, 25.913], [8.896, 8.284, 22.319], [1.257, 2.953, 25.537], [0.725, 0.051, 20.115], [7.799, 1.206, 25.908], [-0.214, 9.954, 24.151], [9.172, 8.203, 24.438], [1.059, 8.542, 21.822], [9.314, 9.72, 18.237], [-0.216, 2.955, 24.149], [1.619, 1.466, 18.825], [8.024, 5.298, 19.822], [10.043, 1.901, 18.075], [2.508, 9.961, 23.953], [3.628, 7.887, 22.374], [1.258, 9.954, 25.539], [1.258, 6.452, 25.532], [6.508, 6.453, 25.54], [8.51, 6.509, 17.49], [2.263, 2.877, 21.806], [3.924, 8.206, 24.435], [-0.426, 8.752, 20.409], [2.552, 8.206, 25.905], [2.219, 10.267, 21.699], [8.053, 6.463, 21.765], [5.708, 3.27, 20.404], [6.505, 2.953, 25.537], [6.414, 7.68, 21.994], [7.251, 3.272, 21.832], [5.096, 1.132, 20.591], [0.109, 1.204, 25.965], [1.728, 3.057, 17.228], [2.552, 4.703, 25.903], [9.172, 1.204, 24.437], [10.089, 4.375, 20.457], [5.361, 8.207, 25.965], [5.034, 2.952, 24.147], [6.038, 5.463, 17.505], [3.805, 1.218, 22.378], [8.578, 10.236, 20.715], [8.417, 1.027, 19.168], [2.51, 6.455, 23.949], [6.366, 8.023, 17.921], [5.036, 6.455, 24.15], [3.919, 1.203, 24.437], [0.111, 4.706, 25.963], [6.429, 5.109, 22.116], [7.76, 9.954, 23.954], [6.507, 9.954, 25.537], [9.17, 4.704, 24.438], [7.802, 8.204, 25.911], [4.831, 6.401, 21.614], [0.111, 8.201, 25.964], [1.718, 6.554, 21.993], [7.085, 9.65, 21.954], [2.335, 3.576, 14.6], [8.916, 4.579, 22.278], [-0.265, 6.499, 20.906], [6.654, 1.321, 22.036], [7.758, 6.454, 23.955], [-0.214, 6.453, 24.143], [5.36, 4.704, 25.962], [5.392, 9.788, 21.014], [1.025, 2.986, 20.081], [3.923, 4.704, 24.433], [5.358, 1.203, 25.964], [2.505, 2.949, 23.95], [2.551, 1.205, 25.913], [3.663, 4.847, 22.297], [7.756, 2.957, 23.953], [7.471, 2.485, 14.623], [5.038, 9.955, 24.144], [-0.289, 4.525, 18.395], [6.795, 2.395, 16.338], [1.382, 10.286, 17.496], [5.635, 6.043, 19.737], [5.368, 4.306, 18.964], [6.526, 0.963, 19.225], [3.063, 1.61, 20.229], [8.363, 3.616, 16.777], [0.787, 8.088, 18.845], [4.484, 9.63, 16.223], [2.456, 0.836, 15.188], [3.879, 0.741, 16.198], [3.805, 4.205, 18.866], [0.307, 4.968, 15.954], [3.545, 1.206, 17.747], [8.055, 7.759, 19.876], [9.667, 6.387, 16.146], [5.097, 5.543, 16.048], [5.892, 8.524, 16.359], [5.599, 4.363, 15.093], [0.672, 1.052, 14.852], [0.047, 9.388, 17.1], [1.172, 1.345, 22.317], [0.497, 0.987, 13.268], [7.347, 6.622, 18.812], [1.077, 4.604, 21.945], [3.037, 9.392, 19.903], [7.612, 1.164, 16.986], [5.497, 7.085, 15.339], [2.003, 4.243, 16.002], [9.973, 3.392, 17.129], [8.857, 6.514, 14.793], [3.337, 5.338, 16.314], [2.553, 7.942, 19.143], [3.38, 7.698, 17.802], [10.201, -0.292, 15.579], [2.846, 6.58, 20.324], [8.662, 2.715, 20.425], [5.214, 1.656, 15.637], [7.148, 9.188, 15.657], [5.972, 3.07, 17.718], [-0.099, 2.444, 15.437]]}, "notes_on_the_results": {"note": "This is one small cell. Its step scatters from cell to cell by 0.6 to 1.2 V, depending on the layer, so only the mean of many is a prediction. A state's shares are as the DFT code divides it among the atoms, and another division would give other shares. In 27 of the 111 cells in the mean, cutting 3 bonds or fewer would part the two films. The other 84 have a mean shift of −0.61 ± 0.08 V."}, "run_times": ["melt and quench of 2 cells with the learned potential PET-MAD, 64 runs (186 atoms): 2,496 to 8,073 s each on 4 vCPUs (AMD EPYC, Intel Xeon).", "r²SCAN relaxation, 127 runs (186 atoms): 136 to 1,476 s each on 16 vCPUs (AMD EPYC, Intel Xeon).", "HSE06 single point, 4 runs (186 atoms): 783 to 1,793 s each on 16 vCPUs (AMD EPYC, Intel Xeon)."]}